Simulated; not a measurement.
{"formula": "Ba2Pt5Cu5", "space_group": "Pmmm", "property": "orbital make-up of the electronic states", "method": {"name": "r²SCAN, with Löwdin's projections of the states", "program": "our DFT code", "known_error": "In our tests on 61 crystals, our DFT code and VASP agreed within 0.05 eV on a centre and 1 point on a share nine times in ten, but another choice of orbitals often changes a share by 10 to 60% of itself, and typically moves a centre by 0.1 eV, or by 0.3 for an early metal's d and 0.7 for a metal's p."}, "notes": ["Our DFT code projects the states on free atoms' orbitals, made orthogonal by Löwdin's method, and our own script averages over energy, so counts and shares are approximate.", "A shell's centre is the mean energy of the middle 80% of its filled states, over all its element's atoms, and its marks are the means around their 10% and 90% points. Its count includes its share of the bonds, so a formally empty shell has one too.", "Energies are from the Fermi level, and states are counted down to −12 eV, or −17 for Ba 5p. A shell may have gaps between its marks, so its centre is a mean and needn't be a level. Weight in a distant band can pull a mark far out, and the centre too.", "Densities of states are of both spins, and are converged to about 5%, except beside narrow peaks and in dips. Those at the Fermi level are averaged over about 0.1 eV, so beside a steep edge they take in its tail.", "The rest of the states lies in shells that aren't named, such as most elements' outer s, or in no orbital, as between the atoms. Most metals' empty p shells aren't projected on, so their neighbours' counts and shares take in part of that weight.", "The empty d shell of Ba is projected on for the shares, and not for the counts.", "The d shell of Ba is wide enough to take in part of the neighbours' states, so its weight at the Fermi level can be too high.", "These states are calculated without spin–orbit coupling, which would split Ba 5p and Pt 5d."], "structure": {"cell": {"a": 4.085, "b": 5.563, "c": 9.355}, "sites": [["Ba", "1a", 0, 0, 0], ["Ba", "1g", 0, 0.5, 0.5], ["Pt", "1d", 0.5, 0, 0.5], ["Pt", "4v", 0.5, 0.2524, 0.2437], ["Cu", "1f", 0.5, 0.5, 0], ["Cu", "2q", 0, 0, 0.3315], ["Cu", "2r", 0, 0.5, 0.1598]], "relaxed_in": "r²SCAN", "starting_structure": "a calculated one from the Alexandria database"}, "values": {"filled_shells": {"Ba 5p": {"electrons_per_atom": 6.0, "centre_eV": -13.02, "lower_mark_eV": -13.2, "upper_mark_eV": -11.4}, "Pt 5d": {"electrons_per_atom": 9.2, "centre_eV": -2.91, "lower_mark_eV": -4.8, "upper_mark_eV": -1.0}, "Cu 3d": {"electrons_per_atom": 9.8, "centre_eV": -2.58, "lower_mark_eV": -4.0, "upper_mark_eV": -1.4}}, "states_at_the_fermi_level_per_eV_per_atom": 0.29, "mean_states_per_eV_per_atom_in_ranges_from_the_fermi_level": {"−1.5 to 0 eV": 0.87, "−0.3 to 0 eV": 0.46, "0 to 0.3 eV": 0.26, "0 to 1.5 eV": 0.29}, "shares_at_the_fermi_level_percent": {"Pt 5d": 50, "Cu 3d": 14, "Ba 5d": 6, "the rest": 30}, "states_at_the_fermi_level_per_eV_per_atom_of_its_element": {"Ba 5d": 0.11, "Pt 5d": 0.35, "Cu 3d": 0.096}}, "ground_state": {"method": "r²SCAN", "program": "our DFT code", "energy_above_hull_meV_per_atom": 0, "magnetic_order": "none"}, "notes_on_the_results": {"notes": ["Within 1.5 eV of the Fermi level the density of states, per eV and atom and averaged over about 0.1 eV, is highest (2.10) at the lower end of that range. Within 1.5 eV of the Fermi level it is lowest (0.24) at +0.25 eV."]}, "run_times": {"this_property": ["Our DFT code, r²SCAN single point with density of states, 2 runs (12 atoms, 252 k-points, 1,344-point k-mesh for the density of states): 44 to 49 s each on 16 vCPUs (AMD EPYC).", "Of these, the runs added for the analysis of the shells (methods run: r²SCAN) used 13 vCPU-minutes.", "Of these, the runs added for the analysis of the Fermi level (methods run: r²SCAN) used 12 vCPU-minutes.", "A calculation may also rest on runs that weren't added for it."]}}